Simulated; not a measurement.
{"film": "amorphous InGaZnO₄ (cooled at 270 K/ps)", "defect": "one added H", "series": "Added H atoms in amorphous InGaZnO₄ (cooled at 270 K/ps), from site to site", "method": "Plane-wave PAW DFT in our DFT code, at the one k-point (¼, ¼, ¼) and at the film's own fixed lattice. r²SCAN found the structures, with the middle of a smooth cutoff at 330 eV in the searches and then at 540 eV. HSE06, DD-PBE0 and HISS are single points at those structures, at 510 eV. DD-PBE0 has 1/ε∞ = 0.279 of exact exchange, by the film's calculated ε∞, and HISS is a double range-separated hybrid. An even number of electrons was relaxed without spin, and then tested for a lower magnetic state in r²SCAN, but in the hybrids only at saddles with a narrow gap. \"HSE06, relaxed\" is no single point, but has each structure converged again in HSE06. At each charge DFT relaxed starting structures about the site, and for a full shell that stayed there a learned potential proposed more. The lowest form at the site was taken, which needn't be the lowest in the cell. Where hops were searched, it then settled, step by step, into any lower minimum that it reaches with its electrons kept, either over less than 0.2 eV or, if that minimum is no hop away, by a way no higher than its lowest hop. Values are for the settled form unless they say otherwise. H was searched throughout one sphere, of radius 3.5 Å about an O, so its forms lie at different places. At +1 it's a hydroxyl. At −1 it was searched as H⁻ on metal, and separately as a hydroxyl beside two electrons that metals trap within 4.2 Å of the H, and a level takes the lower of those in each method unless it says otherwise. That second search mostly began by drawing two metals together as the O between them made way. It had no learned potential, hops or settling, so how fast its form arises is unknown, and charge 0 wasn't started from it. A hop moves an O or H by over 1.5 Å to another site, or changes what an H is bonded to. It keeps any trapped electrons at every minimum and saddle on its way, and in r²SCAN has a barrier back of at least 0.15 eV. Its barrier is r²SCAN's highest saddle over the start, with no zero-point energy or correction for images. Where it has several, those within 0.1 eV of that one were tested too, and some lower ones, as where its prefactor is large. Its rate adds the waiting time over any of them that lengthens the wait by a quarter or more in some method. An untested one may still be the slowest. A rate is along that one way, and counts no time in any minimum but the start. A hop's end may fall further. A single hop may be undone, so these aren't the activation energies of diffusion. Climbing-image nudged elastic bands (NEBs) ran towards the likeliest neighbouring minima. A saddle was sought at each hump, and any that converged was relaxed down both sides, until saddles, or NEBs with no hump, joined the two ends, or a few rounds had run. The lowest hops found are given, with each sort of end in turn. Rates are from harmonic transition-state theory with quantum modes and no thermal expansion, times Skodje and Truhlar's tunnelling factor for a parabolic barrier. A prefactor is one saddle's rate divided by exp(−barrier/kT), so it includes the zero-point energy, which the barrier leaves out. Every method's rate has r²SCAN's prefactor, in which any other mode within 15 cm⁻¹ of zero counts as 15. The modes are the whole cell's, at the lower cutoff. Structures and charges are r²SCAN's. In, Ga and Zn count as bonded to O within 2.65, 2.35 and 2.5 Å, and to H within 2.45, 2.2 and 2.25. A bond to O is broken or made if it passes that by 0.15 Å on both sides. Coordinates are in Å from the O, the vacant site, the H or the middle of two H.", "film's_making": "The film is modelled by 8 cubic, periodic and stoichiometric cells of 168 atoms, with no surface and no hydrogen of their own. A learned potential cooled each from a melt, at 270 K/ps from 1,900 to 700 K, at no pressure. r²SCAN relaxed the cells to zero pressure, though a cube keeps a shear stress of about 1 GPa, and aged them: it put a vacancy (neutral, and +2) or a proton at each O, or a hydride beside each metal atom, relaxed, undid that and relaxed again, and kept any form that was over 0.04 eV lower with no O–O or metal–metal bond. A wider search can still find lower ones. A sputtered or ALD film isn't made so, and its structure may differ.", "known_errors": "At 34 sites r²SCAN's search was repeated with twice the effort and another seed. Of their 50 lowest barriers, 37 stayed within 0.05 eV. The rest moved by a median of 24%, and three several-fold, mostly as the defect began in another form. At the full cutoff and with opposite finite differences, 12 hops' r²SCAN prefactors moved by 0.08 of a decade (root mean square; 20%), but the harmonic approximation itself wasn't tested. Converged again in cells eight times as large, in r²SCAN at the lower cutoff, 61 barriers moved by 0.10 eV (root mean square; 12% of their mean), and most where the defect rearranges the film widely. Nine more had saddles whose filled level lay over r²SCAN's conduction edge or within 0.3 eV of it, and at least four of those ionised. Even with their electrons kept at the defect, the nine fell by 25% on average (17% in HSE06 at those structures), and two by over 75%. At the same structures, 31 r²SCAN barriers differed in VASP by 0.05 eV (root mean square; 6%). Against the RPA at the same structures, 36 barriers of defects with H were on average 12% lower in r²SCAN, and 7 to 8% in HSE06 and DD-PBE0, while HISS's scattered by 12%. For 24 of bare vacancies, the root mean square difference was 5% in HSE06 and DD-PBE0, 10% in r²SCAN and 14% in HISS. ", "lab_check": "We found no measurement of single hops in a film, or of H⁻'s, so only H⁺'s long-range diffusion was tested. For H⁺ in crystalline In₂O₃, HSE06's diffusivity at 450 °C was 6 times the measured one, within our bar of 30 times, but its activation energy was 44% (0.21 eV) too high, which misses our bar of 25%. In amorphous InGaZnO₄, HSE06's diffusivity (a geometric mean of eight cells) was off from four measured ones by a factor of 12 (from the logarithms' root mean square), within the bar of 30, being about 12 times too low at 100 °C and 19 times too high at 400. Its activation energy was 54% (0.44 eV) over the slope through those four, which misses the bar of 25%, and the other methods' were 46 to 68% over. The search was widened after the first comparison, in which HSE06 had a factor of 14 and 61%. The four are from one study, by way of a later paper's figure, of films rich in H whose ratio we took to be 1:1:1, and don't lie on one line: deuterium's slope up to 200 °C is 0.89 eV, and H's from 300 °C is 1.29. In crystalline ZnO, where we set no bar as measured slopes disagree, HSE06's diffusivity at 300 °C was about 85 times two measured ones, which traps may lower. Models of films' anneals and transistors' drift that were built on like calculations have missed their tests against measurements.", "cell": {"atoms": "In24 Ga24 Zn24 O96", "side_Å": 12.87, "film's_density_g/cm³": 5.75}, "site": "cell 4, site 84, an O that was chosen at random, apart from its cell's others", "charges": [{"charge": "+1", "start": {"hydrogen_is": "a hydroxyl", "hydrogen": [{"nearest_O_Å": 0.991, "next_O_Å": 1.71, "between_those_O_Å": 2.69, "nearest_O's_metals": "Ga at 1.86 Å (4 O), In at 2.14 Å (5 O)", "Bader_charge_e": 0.62}]}, "search": "35 relaxations at neighbouring places, 38 NEBs and 53 saddles", "hops": [{"hop": "the proton moves to another O", "saddles_on_the_way": 1, "H_moves_Å": [1.99], "film's_change": {"furthest_move": "O by 0.54 Å", "move_over_0.5_Å": "1 O"}, "saddle": {"its_unstable_mode_moves_most": "H", "hydrogen": [{"nearest_O_Å": 1.216, "next_O_Å": 1.25, "between_those_O_Å": 2.38, "nearest_O's_metals": "Ga at 1.91 Å (5 O), Zn at 2.02 Å (4 O), In at 2.26 Å (5 O)", "Bader_charge_e": 0.61}], "atoms_within_3.5_Å_of_the_moving_H_xyz": "H 0.00 0.00 0.00; O -0.74 -0.73 -0.64; O 0.95 0.14 0.81; In 1.11 -1.79 0.10; O -1.40 1.73 0.13; Ga -2.32 0.07 0.09; Ga -0.18 2.71 -0.80; Ga 1.78 1.55 1.57; O 1.12 1.89 -1.83; O -2.27 -0.90 1.75; Zn -0.80 -1.46 -2.52; O 1.14 -2.03 -2.02; O 1.35 3.02 0.47; O 0.39 -3.04 1.57", "imaginary_wavenumber_cm⁻¹": 1131}, "end": {"hydrogen_is": "a hydroxyl", "hydrogen": [{"nearest_O_Å": 0.971, "next_O_Å": 2.2, "between_those_O_Å": 2.66, "nearest_O's_metals": "Ga at 2.00 Å (5 O), Zn at 2.09 Å (4 O), In at 2.27 Å (5 O)", "Bader_charge_e": 0.57}]}, "end_over_the_start_eV": {"r²SCAN": 0.59, "HSE06": 0.58, "DD-PBE0": 0.58, "HISS": 0.56}, "barrier_eV": {"r²SCAN": 0.94, "HSE06": 0.92, "DD-PBE0": 0.93, "HISS": 0.96, "HSE06, relaxed": 0.93}, "barrier's_range_across_methods": {"eV": 0.04, "percent_of_their_mean": 4}, "zero-point_change_eV": -0.12, "rates": {"100 °C": {"prefactor_THz": 720.0, "log10_of_the_rate_per_second": {"r²SCAN": 2.2, "HSE06": 2.4, "DD-PBE0": 2.3, "HISS": 1.9, "HSE06, relaxed": 2.4}, "range_in_decades": 0.5, "H's_rate_over_D's": 5.6}, "250 °C": {"prefactor_THz": 180.0, "log10_of_the_rate_per_second": {"r²SCAN": 5.2, "HSE06": 5.4, "DD-PBE0": 5.3, "HISS": 5.0, "HSE06, relaxed": 5.3}, "range_in_decades": 0.3, "H's_rate_over_D's": 3.1}, "400 °C": {"prefactor_THz": 92.0, "log10_of_the_rate_per_second": {"r²SCAN": 7.0, "HSE06": 7.1, "DD-PBE0": 7.0, "HISS": 6.8, "HSE06, relaxed": 7.0}, "range_in_decades": 0.3, "H's_rate_over_D's": 2.4}}, "notes": ["At the end, relaxing in HSE06 led to another structure, with a move of 1.2 Å, so that has no value."]}, {"hop": "the proton moves to another O", "saddles_on_the_way": 2, "at_the_highest": "a rearrangement on the way", "H_moves_Å": [2.34], "film's_change": {"furthest_move": "Ga by 1.68 Å", "move_over_0.5_Å": "1 Ga and 6 O", "bonds_broken": "2 In–O, 2 Ga–O and 2 Zn–O", "bonds_made": "4 Ga–O"}, "saddle": {"its_unstable_mode_moves_most": "Ga", "hydrogen": [{"nearest_O_Å": 0.971, "next_O_Å": 2.45, "between_those_O_Å": 2.81, "nearest_O's_metals": "Ga at 1.94 Å (4 O), In at 2.26 Å (5 O), Ga at 2.30 Å (4 O)", "Bader_charge_e": 0.59}], "moving_O's_metals": "Zn at 2.01 Å (5 O), In at 2.11 Å (6 O), In at 2.18 Å (7 O)", "atoms_within_3.5_Å_of_the_moving_O_xyz": "O 0.00 0.00 0.00; Zn -1.80 0.55 0.70; In 0.86 1.88 0.42; In -0.69 0.22 -2.05; O -0.24 2.46 -1.40; O -0.77 2.12 1.87; O -2.70 0.72 -1.06; Ga 1.40 -2.21 1.53; O 0.58 -1.73 -2.50; O -2.47 -0.69 2.02; O 2.51 1.79 -1.14; O 2.21 1.47 2.01; O -0.20 -2.60 2.13; O -1.98 -1.49 -2.36", "imaginary_wavenumber_cm⁻¹": 92}, "end": {"hydrogen_is": "a hydroxyl", "hydrogen": [{"nearest_O_Å": 0.989, "next_O_Å": 1.67, "between_those_O_Å": 2.64, "nearest_O's_metals": "Zn at 2.12 Å (4 O), In at 2.18 Å (5 O), In at 2.22 Å (6 O)", "Bader_charge_e": 0.61}]}, "end_over_the_start_eV": {"r²SCAN": 0.48, "HSE06": 0.47, "DD-PBE0": 0.45, "HISS": 0.43, "HSE06, relaxed": 0.49}, "barrier_eV": {"r²SCAN": 1.51, "HSE06": 1.55, "DD-PBE0": 1.55, "HISS": 1.6, "HSE06, relaxed": 1.56}, "barrier's_range_across_methods": {"eV": 0.09, "percent_of_their_mean": 6}, "zero-point_change_eV": -0.01, "rates": {"100 °C": {"prefactor_THz": 4.2, "log10_of_the_rate_per_second": {"r²SCAN": -7.7, "HSE06": -8.3, "DD-PBE0": -8.3, "HISS": -9.0, "HSE06, relaxed": -8.4}, "range_in_decades": 1.3, "H's_rate_over_D's": 0.9}, "250 °C": {"prefactor_THz": 4.6, "log10_of_the_rate_per_second": {"r²SCAN": -1.9, "HSE06": -2.2, "DD-PBE0": -2.3, "HISS": -2.8, "HSE06, relaxed": -2.3}, "range_in_decades": 0.9, "H's_rate_over_D's": 0.9}, "400 °C": {"prefactor_THz": 5.0, "log10_of_the_rate_per_second": {"r²SCAN": 1.4, "HSE06": 1.1, "DD-PBE0": 1.1, "HISS": 0.7, "HSE06, relaxed": 1.0}, "range_in_decades": 0.7, "H's_rate_over_D's": 0.9}}}, {"hop": "the proton moves to another O", "saddles_on_the_way": 2, "H_moves_Å": [2.43], "film's_change": {"furthest_move": "Ga by 1.71 Å", "move_over_0.5_Å": "1 Ga and 4 O", "bonds_broken": "1 In–O, 3 Ga–O and 2 Zn–O", "bonds_made": "4 Ga–O"}, "saddle": {"its_unstable_mode_moves_most": "H", "hydrogen": [{"nearest_O_Å": 1.239, "next_O_Å": 1.29, "between_those_O_Å": 2.39, "nearest_O's_metals": "Ga at 1.96 Å (4 O), Ga at 2.06 Å (4 O), In at 2.14 Å (5 O)", "Bader_charge_e": 0.6}], "atoms_within_3.5_Å_of_the_moving_H_xyz": "H 0.00 0.00 0.00; O 0.44 0.83 0.81; O 0.31 -0.64 -1.08; Ga 1.69 0.70 -0.70; In 0.79 -0.51 2.44; Ga -0.62 0.19 -2.56; O 0.83 1.86 -1.81; O -1.27 -1.36 2.06; O 1.46 -2.25 1.52; O -2.23 0.72 -2.01; Ga 0.25 2.58 1.88; O 3.22 0.03 -0.19; Ga -2.91 -1.17 1.21; In 0.11 -2.69 -2.07; Ga 0.02 3.35 -0.99", "imaginary_wavenumber_cm⁻¹": 1380}, "end": {"hydrogen_is": "a hydroxyl", "hydrogen": [{"nearest_O_Å": 0.974, "next_O_Å": 2.5, "between_those_O_Å": 3.0, "nearest_O's_metals": "Ga at 1.99 Å (4 O), Ga at 2.12 Å (4 O), In at 2.20 Å (5 O)", "Bader_charge_e": 0.61}]}, "end_over_the_start_eV": {"r²SCAN": 1.12, "HSE06": 1.18, "DD-PBE0": 1.17, "HISS": 1.2, "HSE06, relaxed": 1.21}, "barrier_eV": {"r²SCAN": 2.14, "HSE06": 2.22, "DD-PBE0": 2.25, "HISS": 2.41, "HSE06, relaxed": 2.25}, "barrier's_range_across_methods": {"eV": 0.27, "percent_of_their_mean": 12}, "zero-point_change_eV": -0.12, "rates": {"100 °C": {"prefactor_THz": 480.0, "log10_of_the_rate_per_second": {"r²SCAN": -14.2, "HSE06": -15.4, "DD-PBE0": -15.7, "HISS": -17.8, "HSE06, relaxed": -15.7}, "range_in_decades": 3.6, "H's_rate_over_D's": 9.6}, "250 °C": {"prefactor_THz": 70.0, "log10_of_the_rate_per_second": {"r²SCAN": -6.7, "HSE06": -7.6, "DD-PBE0": -7.8, "HISS": -9.3, "HSE06, relaxed": -7.8}, "range_in_decades": 2.6, "H's_rate_over_D's": 3.6}, "400 °C": {"prefactor_THz": 32.0, "log10_of_the_rate_per_second": {"r²SCAN": -2.5, "HSE06": -3.1, "DD-PBE0": -3.3, "HISS": -4.5, "HSE06, relaxed": -3.3}, "range_in_decades": 2.0, "H's_rate_over_D's": 2.6}}}], "notes": ["The search ended while the defect was still finding lower forms, so few of this one's hops were tried."]}, {"charge": "−1", "start": {"hydrogen_is": "H on metal", "hydrogen": [{"nearest_O_Å": 2.603, "its_metals": "Ga at 1.56 Å (3 O)", "Bader_charge_e": -0.39}]}, "search": "40 relaxations at neighbouring places, 22 NEBs and 30 saddles", "ionising": "It can give electrons to the conduction band, as it becomes a hydroxyl. In r²SCAN the lowest such way found has its top 1.51 eV over the start. That is only an upper bound, and has no rate, since the band lies well over its true edge at this k-point. That way is lower than any hop that was found at this charge, so in r²SCAN it would probably ionise first.", "hops": [{"hop": "H moves among the metals", "saddles_on_the_way": 3, "H_moves_Å": [4.62], "film's_change": {"furthest_move": "Zn by 1.47 Å", "move_over_0.5_Å": "5 Zn, 5 O and 1 Ga", "bonds_broken": "3 In–O, 3 Ga–O and 7 Zn–O", "bonds_made": "2 In–O, 3 Ga–O and 7 Zn–O"}, "saddle": {"its_unstable_mode_moves_most": "H", "hydrogen": [{"nearest_O_Å": 2.388, "its_metals": "Zn at 1.65 Å (3 O)", "Bader_charge_e": -0.42}], "atoms_within_3.5_Å_of_the_moving_H_xyz": "H 0.00 0.00 0.00; Zn -0.03 1.42 0.83; O -0.51 0.34 -2.31; O -2.34 -0.65 0.02; Ga -1.96 0.74 -1.26; O 1.54 2.02 -0.01; Ga 0.52 -1.20 -2.27; O -0.92 0.77 2.40; In 1.04 1.89 -2.01; O 1.31 -1.01 2.47; Ga -2.26 -0.48 1.90; O 2.07 -0.02 -2.38; O -0.74 -3.07 0.76; Ga -2.09 -2.54 -0.49; O -1.82 2.63 -1.21; Ga 0.28 -2.57 2.27", "imaginary_wavenumber_cm⁻¹": 151}, "end": {"hydrogen_is": "H on metal", "hydrogen": [{"nearest_O_Å": 2.295, "its_metals": "Ga at 1.54 Å (3 O), Zn at 1.70 Å (3 O)", "Bader_charge_e": -0.41}]}, "end_over_the_start_eV": {"r²SCAN": 0.88, "HSE06": 0.9, "DD-PBE0": 0.9, "HISS": 0.91, "HSE06, relaxed": 0.89}, "barrier_eV": {"r²SCAN": 1.88, "HSE06": 1.97, "DD-PBE0": 2.0, "HISS": 2.13, "HSE06, relaxed": 1.95}, "barrier's_range_across_methods": {"eV": 0.25, "percent_of_their_mean": 13}, "zero-point_change_eV": -0.04, "rates": {"100 °C": {"prefactor_THz": 29.0, "log10_of_the_rate_per_second": {"HSE06": -13.1, "DD-PBE0": -13.5, "HISS": -15.3, "HSE06, relaxed": -12.8}, "range_in_decades": 2.5, "H's_rate_over_D's": 1.4}, "250 °C": {"prefactor_THz": 24.0, "log10_of_the_rate_per_second": {"HSE06": -5.6, "DD-PBE0": -5.8, "HISS": -7.2, "HSE06, relaxed": -5.4}, "range_in_decades": 1.8, "H's_rate_over_D's": 1.3}, "400 °C": {"prefactor_THz": 22.0, "log10_of_the_rate_per_second": {"HSE06": -1.4, "DD-PBE0": -1.6, "HISS": -2.6, "HSE06, relaxed": -1.2}, "range_in_decades": 1.4, "H's_rate_over_D's": 1.2}}, "notes": ["At the saddle, in r²SCAN, the highest filled level lies over the conduction edge or within 0.3 eV of it, so in a larger cell the band may take its electrons."]}, {"hop": "H moves among the metals", "saddles_on_the_way": 8, "at_the_highest": "a rearrangement on the way", "H_moves_Å": [5.14], "film's_change": {"furthest_move": "O by 1.53 Å", "move_over_0.5_Å": "9 O, 4 Zn and 1 Ga", "bonds_broken": "2 In–O, 2 Ga–O and 5 Zn–O", "bonds_made": "3 In–O, 4 Ga–O and 5 Zn–O"}, "saddle": {"its_unstable_mode_moves_most": "O", "hydrogen": [{"nearest_O_Å": 2.334, "its_metals": "Ga at 1.51 Å (3 O)", "Bader_charge_e": -0.36}], "moving_O's_metals": "Ga at 1.74 Å (4 O), Zn at 1.86 Å (5 O)", "atoms_within_3.5_Å_of_the_moving_O_xyz": "O 0.00 0.00 0.00; Ga -0.05 -1.00 1.42; Zn 0.62 -0.53 -1.67; H 2.24 -0.60 0.26; O -0.63 0.61 -2.77; O -1.31 2.61 -0.14; Ga 2.72 0.71 0.84; O -1.38 -0.65 2.60; O -0.87 -2.06 -2.17; O -0.89 -2.76 1.21; O 1.80 1.01 2.52; Ga -2.12 -0.62 -2.51; O 1.26 -1.73 2.57; O 2.26 1.05 -2.37; O 2.31 -1.66 -1.97", "imaginary_wavenumber_cm⁻¹": 77}, "end": {"hydrogen_is": "H on metal", "hydrogen": [{"nearest_O_Å": 2.457, "its_metals": "Ga at 1.55 Å (4 O), Ga at 2.06 Å (4 O)", "Bader_charge_e": -0.42}]}, "end_over_the_start_eV": {"r²SCAN": 0.89, "HSE06": 1.01, "DD-PBE0": 1.05, "HISS": 1.23, "HSE06, relaxed": 1.0}, "barrier_eV": {"r²SCAN": 1.9, "HSE06": 1.91, "DD-PBE0": 1.93, "HISS": 1.99, "HSE06, relaxed": 1.91}, "barrier's_range_across_methods": {"eV": 0.09, "percent_of_their_mean": 5}, "zero-point_change_eV": 0.0, "other_saddles_that_slow_it": [{"over_r²SCAN's_highest_eV": {"r²SCAN": -0.01, "HSE06": 0.05, "DD-PBE0": 0.05, "HISS": 0.1}, "imaginary_wavenumber_cm⁻¹": 61, "zero-point_change_eV": -0.01, "prefactor_THz": {"100 °C": 30.0, "250 °C": 34.0, "400 °C": 36.0}}], "rates": {"100 °C": {"prefactor_THz": 40.0, "log10_of_the_rate_per_second": {"r²SCAN": -12.4, "HSE06": -13.1, "DD-PBE0": -13.3, "HISS": -14.9, "HSE06, relaxed": -13.0}, "range_in_decades": 2.5, "H's_rate_over_D's": 0.9}, "250 °C": {"prefactor_THz": 49.0, "log10_of_the_rate_per_second": {"r²SCAN": -5.0, "HSE06": -5.5, "DD-PBE0": -5.6, "HISS": -6.7, "HSE06, relaxed": -5.4}, "range_in_decades": 1.7, "H's_rate_over_D's": 1.0}, "400 °C": {"prefactor_THz": 54.0, "log10_of_the_rate_per_second": {"r²SCAN": -0.9, "HSE06": -1.2, "DD-PBE0": -1.4, "HISS": -2.2, "HSE06, relaxed": -1.2}, "range_in_decades": 1.3, "H's_rate_over_D's": 1.0}}, "notes": ["Its rates, and H's over D's (in r²SCAN), count the other saddle given too, while the barrier and the prefactor beside them are those of r²SCAN's highest alone. A height over it is from single points at both saddles, as the search left them, with spin tested only at a narrow gap. Relaxed HSE06 takes HSE06's."]}]}], "note_on_the_runs": "A run of rough relaxations has up to four, with the time of all and the steps of the longest.", "run_times": ["rough r²SCAN relaxations of a search, in our DFT code, 17 runs (169 atoms): 78 to 573 s each on 8 vCPUs (AMD EPYC).", "rough r²SCAN bands, with their saddles and descents, in our DFT code, 60 runs (169 atoms): 176 to 2,450 s each on 8 vCPUs (AMD EPYC, Intel Xeon).", "rough r²SCAN relaxations of a search, in our DFT code, 4 runs (169 atoms): 381 to 507 s each on 4 vCPUs (AMD EPYC, Intel Xeon).", "r²SCAN saddle search and single point, in our DFT code, 6 runs (169 atoms): 201 to 347 s each on 8 vCPUs (AMD EPYC, Intel Xeon).", "single points in HSE06, DD-PBE0, HISS, with the search for lower states, in our DFT code, 6 runs (169 atoms): 43 to 48 s each on one H100.", "HSE06 saddle search and single point, in our DFT code, 3 runs (169 atoms): 33 to 36 s each on one H100.", "r²SCAN relaxation and single point, in our DFT code, 5 runs (169 atoms): 169 to 339 s each on 8 vCPUs (AMD EPYC, Intel Xeon).", "HSE06 relaxation and single point, in our DFT code, 4 runs (169 atoms): 24 to 31 s each on one H100.", "the whole cell's rough r²SCAN force constants, by finite differences, in our DFT code, 5 runs (169 atoms): 186 to 198 s each on one H100.", "single points in HSE06, DD-PBE0, HISS, with the search for lower states, in our DFT code, 4 runs (169 atoms): 45 to 108 s each on one H200.", "HSE06 saddle search and single point, in our DFT code, 2 runs (169 atoms): 34 to 35 s each on one H200.", "HSE06 relaxation and single point, in our DFT code (169 atoms): 32 s on one H200.", "the whole cell's rough r²SCAN force constants, by finite differences, in our DFT code, 3 runs (169 atoms): 180 to 188 s each on one H200.", "single points in r²SCAN, HSE06, DD-PBE0, HISS, with the search for lower states, in our DFT code, 2 runs (169 atoms): 44 to 45 s each on one H100."]}